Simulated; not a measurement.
{"formula": "MnNi4Ge", "space_group": "C2/m", "property": "electric field gradients and quadrupole couplings", "method": {"name": "r²SCAN", "program": "our DFT code", "known_error": "In our tests on 74 crystals, none a known magnet or with a U, 83 quadrupole couplings lay typically 10% from the measured ones, but small ones can be far off, and in four salts with nearly degenerate d orbitals Fe's Mössbauer splittings were mostly 1.6 to 3 times too large."}, "notes": ["The gradients are for atoms at rest. Vzz is the tensor's principal value of largest size. A coupling is the size of eQVzz/h, for the isotope's tabulated quadrupole moment Q (Stone, IAEA, INDC(NDS)-0833, 2021). A site's number counts its element's sites in the structure's order.", "The gradients are those of the magnetic state, whose order, uneven filling of the orbitals or slight distortion can give a site a gradient or an asymmetry that the structure's symmetry forbids. Where it makes a site's atoms differ, the largest is given. An NQR line leaves out the hyperfine field of that order, which would split it.", "The remaining notes are on the crystal's structure and ground state.", "r²SCAN can give a metal moments that are too large, or that the real one lacks, and can choose the wrong order."], "caution": "Some of these results are doubtful; see the notes after them.", "values": {"sites": {"Mn": {"Vzz_1e21_V_per_m2": -2.52, "asymmetry": 0.96, "Vzz_axis": "along b", "isotope": "55Mn", "quadrupole_coupling_size_MHz": 20.1, "highest_NQR_line_MHz": 5.36}, "Ni1": {"Vzz_1e21_V_per_m2": -1.83, "asymmetry": 0.05, "isotope": "61Ni", "quadrupole_coupling_size_MHz": 7.18, "highest_NQR_line_MHz": 3.59}, "Ni2": {"Vzz_1e21_V_per_m2": 2.14, "asymmetry": 0.46, "isotope": "61Ni", "quadrupole_coupling_size_MHz": 8.37, "highest_NQR_line_MHz": 4.33}, "Ge": {"Vzz_1e21_V_per_m2": -1.38, "asymmetry": 0.42, "isotope": "73Ge", "quadrupole_coupling_size_MHz": 6.56, "highest_NQR_line_MHz": 1.08}}}, "structure": {"cell": {"a": 7.982, "b": 3.475, "c": 5.169, "beta": 108.12}, "sites": [["Mn", "2a", 0, 0, 0], ["Ni", "4i", 0.3336, 0, 0.1661], ["Ni", "4i", 0.3342, 0, 0.6655], ["Ge", "2c", 0, 0, 0.5]], "relaxed_in": "r²SCAN", "starting_structure": "a calculated one from the Alexandria database"}, "ground_state": {"method": "r²SCAN", "program": "our DFT code", "energy_above_hull_meV_per_atom": 62, "magnetic_order": "antiferromagnetic"}, "notes_on_the_results": {"notes": ["By Löwdin's projections, Mn's d orbitals hold 5.67 electrons, and dxy + dx²−y² − (dxz + dyz)/2 − dz² is −0.03, with z along the axis of Vzz. These counts move charge from anions to cations, so they compare only between sites with like neighbours, and to about 0.03 electron. A positive imbalance makes Vzz more positive, but uneven p orbitals, which aren't counted, often outweigh it.", "The gradient at Ni1 and Ni2 is less sure than the known error says. In our repeats of gradients over 0.3 × 10²¹ V/m² that passed our other checks, our DFT code's and VASP's sizes differed by over a quarter at 17 of 48 sites of Ni and 12 of 44 of Ir, against 4% of all others.", "At Ni1, Ni2 and Ge, a coarser mesh of k-points may change the gradient by up to a quarter, or by 0.04 × 10²¹ V/m² where it is small.", "Where the asymmetry is near 1, Vzz's sign and axis say little."]}, "run_times": {"this_property": ["Our DFT code, r²SCAN single point with electric field gradients, 2 runs (12 atoms, spin-polarised): 95 s (640 k-points) and 2.2 min (1,350 k-points) on 16 vCPUs (AMD EPYC).", "Our DFT code, r²SCAN single point (12 atoms, 640 k-points, spin-polarised): 1.9 min on 16 vCPUs (AMD EPYC).", "Together these used 91 vCPU-minutes."]}}